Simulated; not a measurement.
{"formula": "Y4ZnGa3", "space_group": "Pmm2", "property": "Bader charges", "method": {"name": "r²SCAN, with Bader's analysis of the density", "program": "our DFT code", "known_error": "In our tests on over 100 crystals, our DFT code's and VASP's mean charges of an element differed by 0.01 e in the median, and by about 0.3 e at most, in perchlorates, where our DFT code's match a calculation with all the electrons."}, "notes": ["Sites are numbered by element in the order of the structure's list, and are given only where an element's atoms differ by 0.05 e or more.", "A Bader charge is not an oxidation state: in a salt it's usually smaller, and in an alloy it also counts how the atoms share the space.", "Our own script averages the atoms' charges, and gives any maximum of the density on a bond between two like atoms of a non-metal or metalloid to those atoms.", "Electrons between the atoms, as in an electride, count as an atom's unless the density has a maximum there."], "caution": "The crystal's structure or ground state is in some doubt; see the notes after the results.", "structure": {"cell": {"a": 4.12, "b": 4.222, "c": 10.986}, "sites": [["Y", "1a", 0, 0, 0], ["Y", "1b", 0, 0.5, 0.499], ["Y", "1c", 0.5, 0, 0.2809], ["Y", "1d", 0.5, 0.5, 0.7822], ["Zn", "1a", 0, 0, 0.7117], ["Ga", "1b", 0, 0.5, 0.2131], ["Ga", "1c", 0.5, 0, 0.5639], ["Ga", "1d", 0.5, 0.5, 0.0684]], "relaxed_in": "r²SCAN", "starting_structure": "a calculated one from the Alexandria database"}, "values": {"mean_charges_e": {"Y": 1.56, "Zn": -1.46, "Ga": -1.6}, "charges_of_unlike_sites_e": {"Ga1": -1.55, "Ga2": -1.68, "Ga3": -1.56}, "mean_basin_volumes_Å3": {"Y": 18.2, "Zn": 28.6, "Ga": 29.9}}, "ground_state": {"method": "r²SCAN", "program": "our DFT code", "energy_above_hull_meV_per_atom": 22, "magnetic_order": "ferromagnetic"}, "notes_on_the_results": {"notes": ["The remaining notes are on the crystal's structure and ground state.", "Another structure of this formula, one from the Materials Project in space group Imm2, lies 8 meV per atom below the crystal.", "DFT often gives a metal weak moments that the real one lacks, so this one's may not be real."]}, "run_times": {"this_property": ["Our DFT code, r²SCAN single point with Bader charges (8 atoms, 432 k-points, spin-polarised): 58 s on 16 vCPUs (Intel Xeon)."]}}